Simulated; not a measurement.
{"material": "amorphous SiO₂/largely crystalline HfO₂ with an oxide layer of 50% Al and 50% Ca", "family": "dipole layers between amorphous silica and largely crystalline hafnia", "design": {"dopant": "Ca", "codopant": "Al", "share": 50}, "added_cations_1e14_per_cm2": {"Al": 3.63, "Ca": 3.63}, "method": "Learned potentials made this structure. NEP89 quenched the two films, and PET-MAD relaxed them, and then, with every mass set to 25 u, melted the middle of the stack at 5000 K, held it at 3200 K for 4.5 ps, cooled it to 1400 K in 9 ps and then to 100 K, and relaxed it. r²SCAN at 500 eV (PAW, Γ point, dipole correction) then relaxed it for up to 12 steps, towards 0.12 eV/Å. Atoms tagged 0 stayed where the potentials put them, and those tagged 2 moved as one body. The undoped stacks' and crystalline oxides' values were calculated beforehand in the DFT code, with the same PAW files. A threshold shift is the vacuum step of a blank, which is the same stack with a layer of HfO₂, less this stack's.", "check_against_measurements": "This method missed its check: for six elements, differences between mean shifts were 0.32 V off, where 0.25 was allowed and predicting no change gives 0.44. That supports a large change's direction, and not its size. The other quantities are unchecked. Measured with Al alone, in other stacks: +40 mV for each 10¹⁴/cm² (Suarez-Segovia et al., IEEE Electron Device Letters), and +0.12 V for 0.56 nm of its oxide (Zheng et al., IEEE Transactions on Electron Devices, 2022). No measured shift was compared for Ca.", "limits": "There is no silicon channel, gate metal or fixed charge, and the layer was put at the interface by hand. The potentials have no explicit long-range electrostatics. PET-MAD's energies favour large dipoles more than r²SCAN's do, so it probably exaggerates differences between layers. The slab's free faces can set its gap. The melt's height is fixed by an assumed volume for each oxide, which the added thickness mostly repeats.", "note": "This is one small glass. Its step scatters from glass to glass by 0.6 to 1.2 V, depending on the layer, so only the mean of many is a prediction. A state's shares are as the DFT code divides it among the atoms, and another division would give other shares.", "zero_of_the_shifts": "The blank only adds HfO₂ to HfO₂, which should shift nothing, yet its vacuum step lies 0.26 ± 0.05 V from that of the stack with no layer, for an unknown cause. So the zero of these shifts is unsure by about that much, and those from the blank were mostly more negative than the measured ones.", "threshold_shift_of_all_cells_V": {"mean": -0.407, "standard_error": 0.08, "cells": 128, "mean_from_the_stack_with_no_layer": -0.143}, "r2SCAN": {"vacuum_step_hafnia_less_silica_eV": 0.254, "slab_gap_eV": 3.374, "highest_filled_state_shares": {"Si": 0.0, "O": 0.94, "Hf": 0.03, "Ca": 0.01, "Al": 0.03}, "lowest_empty_state_shares": {"Si": 0.21, "O": 0.68, "Hf": 0.01, "Ca": 0.06, "Al": 0.03}, "threshold_shift_V": -1.647, "largest_force_left_eV_per_angstrom": 0.089, "dopants": {"Al": {"effective_coordination_number": 3.94, "oxygen_bond_angstrom": 1.769, "share_of_its_oxygens_on_Si": 0.21, "share_of_its_oxygens_on_Hf": 0.71}, "Ca": {"effective_coordination_number": 4.48, "oxygen_bond_angstrom": 2.32, "share_of_its_oxygens_on_Si": 0.25, "share_of_its_oxygens_on_Hf": 0.8}}, "Si_O_Si_bridges": 45, "oxygens_on_one_Si": 6, "O_O_bonds": 0}, "structure_from_the_learned_potentials": {"cell_angstrom": [10.5, 10.5, 29.0], "elements": "Si O O O O O O O O O Si Si O Si O O O O O Si O O Si Si Si O O Si O O O O O Si Si Si Si O O O Si O Si O O Si O Si O O O O O O O Si Si O O Si O Si Si O O Si O O O O O Si Hf Hf O Hf Hf O O O Hf O Hf O O O O O O O O O O O Hf Hf O O O O O O O O O O O Hf O O O Hf O Hf Hf O Hf O O Hf O Hf Hf O O Hf O O Hf O O Hf Hf O Hf O O O Hf O Hf O O Hf O O Ca Al Al O O Ca O O Al O Al O Ca O Ca O", "tags": "010010000000111110100001100110100011110101010110101010110010011000011110111212122212222222211122112221121221121212111212122211122111212111121221111111111111111111", "positions_angstrom": [[1.001, 0.464, 6.474], [0.205, 9.243, 10.461], [0.733, 9.462, 5.848], [10.414, 1.648, 6.133], [3.885, 10.436, 15.565], [9.079, 9.995, 8.812], [3.467, 5.588, 7.687], [7.79, 6.24, 5.486], [2.524, 7.428, 5.861], [0.857, 7.606, 7.799], [3.625, 1.691, 6.938], [9.263, 5.832, 6.069], [9.2, 1.76, 12.469], [3.387, 1.198, 14.668], [6.304, 1.962, 12.589], [7.837, 3.986, 12.475], [7.378, 6.499, 11.962], [1.061, 4.887, 8.036], [9.159, 9.14, 12.952], [0.24, 6.236, 8.429], [2.949, 3.075, 7.425], [9.174, 3.035, 8.166], [0.988, 7.881, 6.197], [8.284, 5.267, 11.573], [2.433, 3.826, 11.472], [4.939, 6.402, 5.538], [7.831, 2.153, 6.108], [0.218, 1.514, 11.868], [0.434, 6.438, 10.015], [4.55, 7.909, 7.618], [4.714, 1.552, 10.54], [6.599, 3.22, 8.166], [0.977, 0.293, 8.08], [2.572, 4.368, 8.299], [7.78, 2.45, 11.995], [0.019, 10.45, 9.361], [0.667, 6.282, 11.604], [7.217, 9.101, 10.667], [10.41, 6.859, 5.477], [5.27, 8.139, 12.358], [3.802, 6.824, 6.653], [7.728, 2.32, 10.377], [9.294, 2.764, 6.542], [8.179, 4.784, 9.99], [5.089, 1.95, 6.27], [5.721, 8.455, 10.858], [2.7, 3.984, 9.875], [7.906, 3.385, 9.143], [0.823, 0.085, 12.497], [3.947, 0.714, 8.172], [3.927, 0.844, 13.076], [9.305, 6.053, 7.693], [0.038, 1.289, 10.266], [6.349, 5.993, 7.648], [1.94, 5.319, 11.973], [4.72, 1.944, 12.102], [7.565, 9.588, 9.142], [6.233, 4.165, 5.712], [0.947, 7.779, 12.33], [6.339, 5.727, 6.042], [6.504, 0.295, 8.916], [4.949, 0.417, 9.406], [10.5, 9.178, 12.099], [2.498, 0.951, 6.026], [7.126, 8.416, 8.123], [6.422, 2.822, 6.579], [9.533, 4.225, 5.817], [9.803, 5.595, 12.089], [5.598, 7.147, 9.915], [3.841, 3.331, 12.158], [4.616, 9.542, 10.265], [5.906, 7.376, 8.354], [2.025, 2.806, 19.372], [9.293, 2.576, 19.486], [8.731, 10.235, 17.96], [8.854, 7.086, 23.095], [5.516, 8.384, 19.431], [1.85, 8.34, 21.51], [5.067, 6.476, 19.152], [1.853, 0.366, 21.705], [3.603, 9.752, 21.994], [5.352, 8.34, 21.512], [6.844, 5.636, 18.189], [0.106, 5.936, 23.518], [3.603, 3.129, 23.465], [8.853, 5.614, 21.709], [0.103, 8.376, 23.467], [5.351, 3.09, 21.509], [7.099, 3.128, 23.464], [7.102, 8.378, 23.47], [3.604, 0.689, 23.519], [5.122, 9.265, 17.642], [3.777, 1.669, 19.496], [9.15, 0.082, 15.461], [3.603, 4.501, 21.994], [0.103, 9.751, 21.997], [2.319, 1.827, 17.383], [7.032, 8.099, 14.486], [0.104, 3.128, 23.463], [7.102, 0.689, 23.523], [1.853, 3.091, 21.509], [5.394, 6.743, 16.542], [0.032, 4.192, 19.783], [3.604, 5.938, 23.521], [2.315, 6.785, 18.489], [8.852, 8.34, 21.512], [5.355, 0.365, 21.705], [5.386, 8.843, 15.738], [7.019, 4.433, 19.787], [5.352, 5.615, 21.706], [3.275, 5.108, 15.928], [7.102, 9.751, 21.999], [5.48, 5.655, 14.005], [1.854, 7.086, 23.092], [5.588, 2.768, 19.219], [7.013, 9.609, 19.97], [7.6, 1.036, 16.894], [8.852, 0.364, 21.71], [3.982, 2.646, 15.049], [5.354, 1.836, 23.092], [10.329, 7.659, 18.522], [8.853, 1.836, 23.094], [5.352, 7.086, 23.095], [7.101, 5.939, 23.519], [3.625, 4.253, 19.803], [3.724, 0.332, 17.937], [3.662, 9.412, 19.759], [0.104, 0.689, 23.519], [1.854, 1.838, 23.092], [0.109, 9.624, 19.993], [1.966, 4.185, 17.861], [1.632, 8.502, 19.244], [7.101, 4.502, 21.994], [2.018, 9.686, 17.728], [0.104, 4.502, 21.993], [7.709, 2.701, 15.633], [7.392, 1.912, 19.074], [9.412, 2.318, 17.45], [8.862, 8.825, 19.281], [1.856, 5.616, 21.702], [2.096, 3.33, 15.971], [3.599, 8.379, 23.464], [8.852, 3.09, 21.51], [3.663, 5.439, 18.108], [0.45, 1.585, 19.496], [5.414, 4.162, 17.672], [0.188, 5.615, 17.958], [8.174, 9.564, 14.476], [6.367, 6.979, 13.276], [8.46, 4.995, 17.149], [5.51, 1.423, 17.538], [0.314, 0.455, 16.9], [3.896, 7.89, 14.674], [0.226, 3.96, 15.705], [4.342, 6.268, 15.182], [1.807, 1.512, 14.821], [9.096, 3.582, 16.262], [6.692, 10.348, 15.392], [5.839, 3.738, 15.304], [1.274, 2.756, 11.94], [3.188, 8.983, 12.916], [7.4, 7.468, 18.684]]}, "structure_after_r2SCAN": {"cell_angstrom": [10.5, 10.5, 29.0], "elements": "Si O O O O O O O O O Si Si O Si O O O O O Si O O Si Si Si O O Si O O O O O Si Si Si Si O O O Si O Si O O Si O Si O O O O O O O Si Si O O Si O Si Si O O Si O O O O O Si Hf Hf O Hf Hf O O O Hf O Hf O O O O O O O O O O O Hf Hf O O O O O O O O O O O Hf O O O Hf O Hf Hf O Hf O O Hf O Hf Hf O O Hf O O Hf O O Hf Hf O Hf O O O Hf O Hf O O Hf O O Ca Al Al O O Ca O O Al O Al O Ca O Ca O", "tags": "010010000000111110100001100110100011110101010110101010110010011000011110111212122212222222211122112221121221121212111212122211122111212111121221111111111111111111", "positions_angstrom": [[1.001, 0.464, 6.474], [0.316, 9.25, 10.398], [0.733, 9.462, 5.848], [10.414, 1.648, 6.133], [4.256, 10.432, 15.41], [9.079, 9.995, 8.812], [3.467, 5.588, 7.687], [7.79, 6.24, 5.486], [2.524, 7.428, 5.861], [0.857, 7.606, 7.799], [3.625, 1.691, 6.938], [9.263, 5.832, 6.069], [9.266, 1.784, 12.447], [3.662, 1.194, 14.6], [6.366, 1.996, 12.556], [7.894, 4.01, 12.43], [7.567, 6.576, 11.842], [1.061, 4.887, 8.036], [9.268, 9.192, 12.819], [0.24, 6.236, 8.429], [2.949, 3.075, 7.425], [9.174, 3.035, 8.166], [0.988, 7.881, 6.197], [8.386, 5.268, 11.53], [2.491, 3.842, 11.456], [4.939, 6.402, 5.538], [7.831, 2.153, 6.108], [0.283, 1.533, 11.849], [0.438, 6.458, 10.008], [4.55, 7.909, 7.618], [4.765, 1.612, 10.488], [6.599, 3.22, 8.166], [0.977, 0.293, 8.08], [2.572, 4.368, 8.299], [7.846, 2.467, 11.98], [0.023, 10.463, 9.353], [0.737, 6.287, 11.59], [7.24, 9.113, 10.658], [10.41, 6.859, 5.477], [5.4, 8.144, 12.365], [3.802, 6.824, 6.653], [7.764, 2.316, 10.363], [9.294, 2.764, 6.542], [8.227, 4.781, 9.954], [5.089, 1.95, 6.27], [5.748, 8.471, 10.854], [2.735, 3.977, 9.855], [7.906, 3.385, 9.143], [0.936, 0.115, 12.434], [3.947, 0.714, 8.172], [4.03, 0.834, 12.969], [9.305, 6.053, 7.693], [0.054, 1.303, 10.251], [6.349, 5.993, 7.648], [2.033, 5.351, 11.925], [4.791, 1.982, 12.057], [7.565, 9.588, 9.142], [6.233, 4.165, 5.712], [1.03, 7.783, 12.294], [6.339, 5.727, 6.042], [6.504, 0.295, 8.916], [4.956, 0.429, 9.409], [10.635, 9.201, 12.03], [2.498, 0.951, 6.026], [7.126, 8.416, 8.123], [6.422, 2.822, 6.579], [9.533, 4.225, 5.817], [9.913, 5.522, 12.075], [5.596, 7.162, 9.913], [3.903, 3.364, 12.124], [4.638, 9.56, 10.277], [5.906, 7.376, 8.354], [2.54, 2.898, 19.273], [9.798, 2.738, 19.334], [9.244, 10.306, 17.821], [9.428, 7.199, 22.953], [6.083, 8.464, 19.306], [2.424, 8.453, 21.369], [5.616, 6.556, 19.032], [2.427, 0.479, 21.563], [4.177, 9.865, 21.852], [5.926, 8.453, 21.371], [7.38, 5.715, 18.072], [0.68, 6.049, 23.376], [4.176, 3.242, 23.324], [9.427, 5.727, 21.567], [0.677, 8.489, 23.325], [5.925, 3.203, 21.367], [7.673, 3.241, 23.323], [7.676, 8.492, 23.328], [4.178, 0.802, 23.377], [5.653, 9.378, 17.543], [4.306, 1.761, 19.428], [9.541, 0.096, 15.323], [4.177, 4.614, 21.852], [0.677, 9.864, 21.855], [2.827, 1.898, 17.326], [7.323, 8.158, 14.387], [0.677, 3.241, 23.322], [7.676, 0.802, 23.382], [2.427, 3.204, 21.367], [5.781, 6.819, 16.459], [0.562, 4.328, 19.635], [4.178, 6.052, 23.38], [2.854, 6.883, 18.323], [9.426, 8.454, 21.371], [5.929, 0.478, 21.563], [5.736, 8.897, 15.656], [7.607, 4.511, 19.643], [5.926, 5.728, 21.564], [3.751, 5.086, 15.835], [7.676, 9.864, 21.857], [5.851, 5.671, 13.937], [2.428, 7.199, 22.951], [6.107, 2.865, 19.102], [7.571, 9.702, 19.827], [8.086, 1.105, 16.772], [9.426, 0.477, 21.568], [4.311, 2.635, 14.885], [5.927, 1.949, 22.951], [10.88, 7.756, 18.379], [9.427, 1.95, 22.952], [5.926, 7.199, 22.953], [7.675, 6.052, 23.377], [4.184, 4.34, 19.667], [4.236, 0.421, 17.897], [4.215, 9.512, 19.635], [0.677, 0.802, 23.378], [2.428, 1.951, 22.95], [0.666, 9.729, 19.837], [2.462, 4.271, 17.767], [2.179, 8.582, 19.124], [7.675, 4.615, 21.852], [2.551, 9.772, 17.615], [0.678, 4.615, 21.852], [8.169, 2.781, 15.509], [7.908, 2.005, 18.908], [9.932, 2.386, 17.283], [9.416, 8.914, 19.158], [2.43, 5.729, 21.56], [2.525, 3.387, 15.922], [4.173, 8.492, 23.322], [9.426, 3.203, 21.368], [4.197, 5.531, 17.998], [0.932, 1.726, 19.411], [5.949, 4.253, 17.547], [0.709, 5.722, 17.785], [8.455, 9.633, 14.394], [6.628, 7.045, 13.207], [8.977, 5.076, 17.012], [5.98, 1.539, 17.398], [0.78, 0.484, 16.777], [4.192, 7.88, 14.667], [0.703, 4.082, 15.568], [4.742, 6.293, 15.118], [2.1, 1.488, 14.842], [9.574, 3.659, 16.114], [7.054, 10.426, 15.297], [6.208, 3.695, 15.225], [1.325, 2.783, 11.908], [3.349, 8.992, 13.044], [7.942, 7.55, 18.548]]}, "run_times": ["melt and quench of 2 cells with the learned potential PET-MAD, 64 runs (162 atoms): 1,917 to 4,628 s each on 4 vCPUs (AMD EPYC, Intel Xeon).", "r²SCAN relaxation, 128 runs (162 atoms): 103 to 1,247 s each on 16 vCPUs (AMD EPYC, Intel Xeon).", "HSE06 single point, 4 runs (162 atoms): 404 to 486 s each on 16 vCPUs (AMD EPYC)."]}